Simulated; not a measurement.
{"formula": "Sc4Pd3Cu", "space_group": "P4/mmm", "property": "optical response and colour of a metal", "method": {"name": "r²SCAN", "program": "dft", "known_error": "In our tests on 21 metals, its reflectance near 633 nm missed the measured one by 4 percentage points in the median, but by 19 to 28 in copper, TiN and AuAl₂, and in an earlier test by 38 in VN."}, "notes": ["The spectrum is that of independent particles, without local fields or spin–orbit coupling. The free electrons' damping isn't calculated, but taken as 0.1 eV. The transitions between bands are smeared by 0.1 eV, and their lifetimes, which would smooth peaks and dips, are left out.", "A reflectance is a flat surface's at normal incidence, and the colour is that of its mirror reflection in daylight. They and ε are means over polarisations. The film is free-standing and has that mean ε, and the sunlight is AM1.5G. The sphere is far smaller than the wavelength, and a value for a range is a mean over photon energy. The dip is the lowest clear local minimum from 390 to 750 nm, and its place is only rough.", "The lowest plasmon is taken as the first energy at which ε₁ rises through zero with an ε₂ under 2, or under 5 if that zero is sharp. The strongest peak of energy loss can lie far higher. Over 8 eV ε₁ often grazes zero, so the plasmon can be many eV wide, and another zero could have counted. Its energy hasn't been tested against measurement."], "structure": {"cell": {"a": 3.291, "c": 13.032}, "sites": [["Sc", "2g", 0, 0, 0.126], ["Sc", "2g", 0, 0, 0.3782], ["Pd", "1c", 0.5, 0.5, 0], ["Pd", "2h", 0.5, 0.5, 0.2494], ["Cu", "1d", 0.5, 0.5, 0.5]], "relaxed_in": "r²SCAN", "starting_structure": "a calculated one from the Alexandria database"}, "values": {"unscreened_plasma_energy_of_free_electrons_eV": 5.38, "least_unscreened_plasma_energy_over_polarisations_eV": 3.68, "polarisation_of_plasmon_and_onset": "across c", "lowest_plasmon_eV": 11.7, "interband_onset_eV": null, "reflectance_percent": {"450 nm": 23, "550 nm": 38, "633 nm": 58, "650 nm": 62}, "permittivity_at_633_nm": {"ε1": -4.9, "ε2": 5.4}, "dip_in_reflectance": {"wavelength_nm": 440, "reflectance_percent": 22}, "interband_ε2": {"0.5 eV": 70, "0.75 eV": 25, "1 eV": 21, "1.25 eV": 12, "1.5 eV": 6.9, "2 eV": 5.0, "3 eV": 5.0, "5 eV": 13}, "plasmonic_quality_−ε1/ε2_at_633_nm": 0.91, "colour_CIELAB": {"L*": 70, "a*": 8, "b*": 23, "C*": 24}, "sunlight_absorbed_by_an_opaque_piece_percent": 37, "daylight_through_a_10_nm_film_percent": 58, "width_of_hyperbolic_range_eV": 0.0, "absorption_of_a_small_sphere_in_water_um2_per_um3": {"400 to 700 nm": 31, "700 to 1350 nm": 5.9}, "mean_interband_ε2_from_800_to_2500_nm": 22}, "ground_state": {"method": "r²SCAN", "program": "dft", "energy_above_hull_meV_per_atom": 0, "magnetic_order": "none"}, "notes_on_the_results": {"notes": ["The free electrons' plasma energy is 5.38 eV (6.1 across c and 3.7 along c). The plasmon is given for light polarised across c, where the crystal conducts best. That polarisation's ε₁ first rises through zero at 2.45 eV, but with an ε₂ of 5.4 that is too damped to count as a plasmon. The lowest zero that is sharp, or has little loss, is the plasmon at 11.70 eV.", "Up to 8 eV, the mean ε₂ of the transitions between bands has a local peak of 15 at 4.7 eV. For light polarised across c, the ε₂ of the transitions between bands is already over 1 at 0.3 eV, the lowest energy that is looked at, so no onset is given. A clear window, in which it stays under 1 just above the plasmon, is looked for only where the plasmon lies under 5 eV.", "Between 0.5 and 5 eV, a small sphere of it in water absorbs with its most prominent peak at 2.10 eV, where its cross-section for each volume is 43 μm² per μm³ and ε is −2.9 + 4.9i for the polarisation that absorbs most. The sphere's plasmon needs ε₁ near −3.5 and a small ε₂.", "From 2.46 eV to 2.56 eV, ε₁ is negative for one polarisation and positive for another. But to count as hyperbolic it has to be larger in size than ε₂ in both, and no such range is 0.05 eV wide. Within that stretch it comes nearest at 2.53 eV, where ε is 0.34 + 5.1i across c and −0.40 + 4.9i along c."]}, "run_times": {"this_property": ["r²SCAN single point with independent-particle optics (8 atoms, 484 k-points, 77 empty bands): 29 min on 4 vCPUs (AMD EPYC)."]}}